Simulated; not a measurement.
{"formula": "BaSb", "space_group": "P-6m2", "property": "Pockels effect", "method": {"name": "r²SCAN perturbation theory for χ⁽²⁾, the Raman tensors and the Born charges, and r²SCAN+rVV10 finite displacements for the vibrations at Γ, in a clamped cell at 0 K and at low optical frequency", "program": "The DFT code, with our own scripts for combining those by Veithen, Gonze and Ghosez's formula", "known_error": "In our tests on three crystals whose gaps in r²SCAN are under 1.5 eV, CdSe's r was 0.9 times the measured one, GaAs's 1.4 times, and CuCl's had the wrong sign."}, "notes": ["r is in Voigt's notation, with x along a and z along c. Symmetry gives the entries that aren't listed, and all change sign in the inverted crystal.", "Each largest value is over all polarisations of the light and directions of the field. The field's sense, which isn't given, is the one that makes r positive, and its parts' signs follow that.", "A field E changes the refractive index n by −n³rE/2.", "If spin–orbit coupling, which this response leaves out, makes the real gap narrower than r²SCAN's is without it, the electrons' response is probably larger, and if it closes or inverts the gap these values don't hold.", "The remaining notes are on the crystal's structure and ground state.", "With spin–orbit coupling a gap in r²SCAN+rVV10 is usually too narrow, so it needn't be nearer the real one than the gap without."], "caution": "The crystal's structure or ground state is in some doubt; see the notes after the results.", "values": {"largest_r_pm_per_V": 1.03, "largest_n3r_pm_per_V": 17.1, "largest_n3r_over_the_permittivity_along_the_field_pm_per_V": 1.74, "of_the_largest_r": {"light_polarised": "along a", "field": "at θ = 90° from z and φ = 90° from x", "electrons_part_pm_per_V": 0.9, "ions_part_pm_per_V": 0.13, "clamped_permittivity_along_the_field": 9.83, "vibrations_that_give_most": [{"frequency_cm-1": 123, "part_pm_per_V": 0.62, "kinetic_energy": "55% on Ba and 45% on Sb"}, {"frequency_cm-1": 85, "part_pm_per_V": -0.49, "kinetic_energy": "92% on Ba"}]}, "r_pm_per_V": {"r22": 1.03}, "electrons_parts_pm_per_V": {"r22": 0.9}, "ions_parts_pm_per_V": {"r22": 0.13}, "refractive_indices_for_light_polarised": {"across c": 2.554, "along c": 4.166}}, "structure": {"cell": {"a": 5.434, "c": 6.685}, "sites": [["Ba", "1a", 0, 0, 0], ["Ba", "1d", "1/3", "2/3", 0.5], ["Sb", "2i", "2/3", "1/3", 0.2238]], "relaxed_in": "r²SCAN+rVV10", "starting_structure": "a calculated one from the Alexandria database"}, "ground_state": {"method": "r²SCAN+rVV10", "program": "dft", "energy_above_hull_meV_per_atom": 24, "magnetic_order": "none"}, "notes_on_the_results": {"notes": ["The electrons' response keeps r²SCAN's own gap, which is about 0.4 eV on its k-mesh, though a mesh can miss the band edges. The cell is clamped, as above its acoustic resonances, so the part that a piezoelectric strain adds is left out.", "The product n³r is largest for about the same light and field as r.", "The ratio of n³r to the clamped permittivity along the field is largest for about the same light and field as r.", "The remaining notes are on the crystal's structure and ground state.", "Another structure of this formula, one from OQMD in space group P-62m, lies 22 meV per atom below the crystal.", "In r²SCAN+rVV10, a gap as narrow as this crystal's is often half the real one, or less."]}, "run_times": {"this_property": ["r²SCAN DFPT Raman tensors and χ⁽²⁾ with their ground state (4 atoms, 100 k-points, 4,046-point k-mesh for the density and further k-points of its own for the field's response): 11 min on 16 vCPUs (Intel Xeon).", "r²SCAN+rVV10 finite-difference Γ-point phonons with their ground state (4 atoms, 180 k-points): 13 s on 16 vCPUs (AMD EPYC).", "r²SCAN DFPT permittivity and Born charges with their ground state (4 atoms, 180 k-points, 2,700-point k-mesh for the density and further k-points of its own for the field's response): 5.7 min on 4 vCPUs (AMD EPYC).", "Together these used 3.3 vCPU-hours."]}}